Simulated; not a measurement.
{"formula": "Ba2(NO3)(OH)3", "space_group": "P-62m", "property": "electronic permittivity and Born charges", "method": {"name": "HSE06 perturbation theory, with the ions held, on the structure from r²SCAN", "program": "dft", "known_error": "In our tests of HSE06 on 19 crystals without moments, the electronic permittivity was typically 2% from the measured one, and at worst 35% too low, but no tested crystal was molecular or hydrogen-bonded."}, "notes": ["The indices and the reflectance, at normal incidence, hold well below the gap and above the vibrations, and the polarisability is by Clausius and Mossotti's relation. A single permittivity is a mean over directions, and the single index and the reflectance follow from the mean electronic permittivity. The principal indices are listed lowest first, and the birefringence is their spread.", "Tensors have x along a and y in the plane of a and b, and a Born tensor is that of the atom at its site's listed position, with a row for each direction of the field. An element's sites are numbered in the structure's order.", "The structure's stability wasn't tested in HSE06.", "The remaining notes are on the crystal's structure and ground state.", "The gap in r²SCAN is typically 20 to 30% too narrow, by our tests."], "structure": {"cell": {"a": 6.94, "c": 3.809}, "sites": [["Ba", "2c", "1/3", "2/3", 0], ["N", "1a", 0, 0, 0], ["H", "3g", 0.3092, 0, 0.5], ["O", "3f", 0.8194, 0, 0], ["O", "3g", 0.4484, 0, 0.5]], "relaxed_in": "r²SCAN", "starting_structure": "a measured one from the Crystallography Open Database"}, "values": {"electronic_permittivity": 2.66, "refractive_index": 1.63, "principal_refractive_indices": [1.599, 1.648, 1.648], "birefringence": 0.05, "reflectance_below_the_gap": 0.058, "electronic_polarisability_Å3_per_formula_unit": 13.5, "electronic_permittivity_tensor": [[2.72, 0, 0], [0, 2.72, 0], [0, 0, 2.56]], "born_charges_e": [{"site": "Ba", "mean": 2.63, "tensor": [[2.58, 0.15, 0], [-0.15, 2.58, 0], [0, 0, 2.73]]}, {"site": "N", "mean": 2.05, "tensor": [[2.96, 0, 0], [0, 2.96, 0], [0, 0, 0.23]]}, {"site": "H", "mean": 0.25, "tensor": [[0.13, 0, 0], [0, 0.24, 0], [0, 0, 0.37]]}, {"site": "O1", "mean": -1.16, "tensor": [[-2.23, 0, 0], [0, -0.82, 0], [0, 0, -0.42]]}, {"site": "O2", "mean": -1.53, "tensor": [[-0.89, 0, 0], [0, -1.84, 0], [0, 0, -1.85]]}]}, "measured": ["Measured: size of the birefringence 0.08 (at 589.6 nm, retardation in a polarizing microscope)."], "ground_state": {"method": "r²SCAN", "program": "dft", "energy_above_hull_meV_per_atom": 0, "magnetic_order": "none"}, "run_times": {"this_property": ["HSE06 single point (12 atoms, 36 k-points): 10 s on 16 vCPUs (AMD EPYC).", "HSE06 DFPT permittivity and Born charges with their ground state (12 atoms, 36 k-points, further k-points of its own for the field's response): 31 s on 16 vCPUs (AMD EPYC).", "Together these used 11 vCPU-minutes."]}}